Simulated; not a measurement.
{"formula": "CrGeOS", "space_group": "Imm2", "property": "relaxed structure and formation energy", "method": {"name": "r²SCAN+rVV10", "program": "dft", "known_error": "On layered crystals in our tests, it missed measured formation enthalpies by 0.08 eV per atom and volumes by 1.9% on average. Its competing phases and elements may have used any of our builds. Put on one zero, their energies agreed within 0.13 meV per atom in nine of ten, but about one magnetic run in fifty ended in another state."}, "notes": ["A learned potential took the relaxation's first steps, and DFT finished it. No distortion of lower symmetry was looked for, except any that an order of spins or orbitals brings, so the crystal may be unstable against one.", "The hull is built from a list of measured and predicted phases of these elements, in the same method. Most of those were relaxed by a learned potential and then loosely by DFT, which in a few left the potential's cell as it was.", "In our tests the cohesive energies of 22 transition metals missed by 0.4 eV per atom on average, and a compound carries its elements' errors in proportion.", "The states at the Fermi level are averaged over about 0.1 eV.", "Without a U, r²SCAN+rVV10 can turn an insulating sulfide or selenide with moments into a metal, as r²SCAN did GaV₄S₈ in our tests, though most such metals had no gap in HSE06 either.", "r²SCAN+rVV10 can give a metal moments that are too large, or that the real one lacks, and can choose the wrong order."], "values": {"formation_energy_eV_per_atom": -0.873, "energy_above_hull_meV_per_atom": 459, "cohesive_energy_eV_per_atom": 4.31, "band_gap_eV": 0.0, "states_at_fermi_level_per_eV_per_atom": 0.37, "unenhanced_sommerfeld_coefficient_mJ_per_K2_per_mol_of_atoms": 0.87, "density_g_per_cm3": 4.25, "volume_Å3_per_atom": 16.86, "magnetic_order": "antiferromagnetic", "kind_of_order_is_decided_in_this_method": true, "net_moment_μB_per_formula_unit": 0.0, "dimensions_of_bonding": 2, "is_polar": true, "nearest_neighbours_Å": {"Cr–O": 1.95, "Ge–O": 1.95, "Cr–S": 2.34}, "neighbours": {"Cr": "1 O at 1.95 Å and 4 S at 2.34 Å [CrOS₄ square pyramid]", "Ge": "2 O at 1.95 Å (107° apart)", "O": "2 Ge at 1.95 Å and 1 Cr at 1.95 Å", "S": "4 Cr at 2.34 Å"}, "shortest_distances_of_other_pairs_Å": {"Cr–Cr": 3.12, "Ge–Ge": 3.12, "Cr–Ge": 3.48}, "lowest_mixture_of_other_formulas": [{"formula": "Cr2O3", "space_group": "R-3c", "share_of_atoms": 0.417, "formation_energy_eV_per_atom": -2.488, "structure_is_from": "the Materials Project"}, {"formula": "Cr2S3", "space_group": "R-3", "share_of_atoms": 0.208, "formation_energy_eV_per_atom": -1.059, "structure_is_from": "the Materials Project"}, {"formula": "GeS2", "space_group": "I-42d", "share_of_atoms": 0.188, "formation_energy_eV_per_atom": -0.399, "structure_is_from": "the Materials Project"}, {"formula": "Ge", "share_of_atoms": 0.188}], "energy_above_that_mixture_meV_per_atom": 459}, "structure": {"cell": {"a": 3.123, "b": 3.148, "c": 13.726}, "sites": [["Cr", "2a", 0, 0, 0], ["Ge", "2b", 0, 0.5, 0.2734], ["O", "2a", 0, 0, 0.858], ["S", "2a", 0, 0, 0.5555]], "relaxed_in": "r²SCAN+rVV10", "before_relaxation": {"source": "a calculated one from the Alexandria database", "space_group": "Imm2", "cell": {"a": 3.264, "b": 3.363, "c": 13.558}, "sites": [["Cr", "2a", 0, 0, 0], ["Ge", "2b", 0, 0.5, 0.2644], ["O", "2a", 0, 0, 0.845], ["S", "2a", 0, 0, 0.5477]]}}, "notes_on_the_results": {"notes": ["Through its 1 O and 4 S, Cr shares edges with 4 Cr, and corners with 4 Cr (Cr–S–Cr 142°). That count leaves out Ge.", "The strongest bonds, judged by their lengths, form layers, and the shortest contact between those is Ge–S at 3.37 Å.", "The formation energy is relative to antiferromagnetic bcc Cr, diamond Ge, O₂ molecules and orthorhombic S₈.", "Another structure of this formula, one from Alexandria in space group Cm, lies 73 meV per atom below the crystal. That structure has a formation energy of −0.946 eV per atom and 17.1 Å³ per atom, and is listed with 4 atoms in its primitive cell. On its own mesh of k-points, that structure's gap is 0.6 eV in r²SCAN+rVV10 (a full calculation may find another magnetic order, and a gap that differs by about 1 eV)."]}, "run_times": {"relaxation_and_ground_state": ["The learned potential PET-OMat, first guess at the structure, which DFT may not use (4 atoms): 9 s on 4 vCPUs (Intel Xeon).", "r²SCAN+rVV10 single point, 8 runs: from 9 s (4 atoms, 147 k-points, spin-polarised) to 20 s (4 atoms, 576 k-points, spin-polarised, light settings) on 4 vCPUs (Intel Xeon), summing to 2.1 min.", "r²SCAN+rVV10 single point, 9 runs (spin-polarised, light settings): from 4 s (8 atoms, 256 k-points) to 24 s (16 atoms, 144 k-points) on 16 vCPUs, summing to 87 s.", "r²SCAN+rVV10 relaxation, 5 runs (spin-polarised): from 11 s (4 atoms, 512 k-points, 9 steps) to 48 s (8 atoms, 672 k-points, 7 steps) on 16 vCPUs, summing to 2.5 min.", "r²SCAN+rVV10 single point with band energies (8 atoms, 672 k-points, bands at 481 k-points, spin-polarised): 22 s on 16 vCPUs (AMD EPYC).", "Together these used 78 vCPU-minutes."]}}